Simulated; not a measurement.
{"formula": "TbAl3", "space_group": "R-3m", "property": "electric field gradients and quadrupole couplings", "method": {"name": "r²SCAN", "program": "our DFT code", "known_error": "In our tests on 74 crystals, 83 quadrupole couplings of various elements lay typically 10% from the measured ones, and within 25% four times in five, though small ones can be far off."}, "notes": ["The gradients are for atoms at rest. Vzz is the tensor's principal value of largest size. A coupling is the size of eQVzz/h, for the isotope's tabulated quadrupole moment Q (Stone, IAEA, INDC(NDS)-0833, 2021). A site's number counts its element's sites in the structure's order.", "In our tests on five metals of lanthanides with 4f in the core, each relaxed in both codes, our DFT code's and VASP's gradients at atoms other than the lanthanide and Pt differed by up to a quarter, and small ones and their asymmetries by more.", "Any hyperfine field from the 4f moments of Tb is left out.", "The remaining notes are on the crystal's structure and ground state.", "Tb is calculated as trivalent, with its 4f electrons held in the core, so their moment and levels are left out. Its PAW file is pslibrary's, regenerated with an added f projector that was set by agreement with VASP."], "caution": "Some of these results are doubtful; see the notes after them.", "values": {"sites": {"Tb1": {"Vzz_1e21_V_per_m2": null}, "Tb2": {"Vzz_1e21_V_per_m2": null}, "Al1": {"Vzz_1e21_V_per_m2": 1.81, "asymmetry": 0.4, "Vzz_axis": "at 48° to its shortest bond (to Al)", "isotope": "27Al", "quadrupole_coupling_size_MHz": 6.43, "highest_NQR_line_MHz": 1.87}, "Al2": {"Vzz_1e21_V_per_m2": 0.68, "asymmetry": 0.21, "Vzz_axis": "at 82° to its shortest bond (to Al)", "isotope": "27Al", "quadrupole_coupling_size_MHz": 2.42, "highest_NQR_line_MHz": 0.718}}}, "structure": {"cell": {"a": 6.197, "c": 21.013}, "sites": [["Tb", "3a", 0, 0, 0], ["Tb", "6c", 0, 0, 0.2174], ["Al", "9e", 0.5, 0, 0], ["Al", "18h", 0.1452, 0.8548, 0.5565]], "relaxed_in": "r²SCAN", "starting_structure": "a calculated one from the Materials Project"}, "ground_state": {"method": "r²SCAN", "program": "our DFT code", "energy_above_hull_meV_per_atom": 8, "magnetic_order_without_4f_moments": "none"}, "notes_on_the_results": {"notes": ["In 10²¹ V/m², Vzz comes out as +4.9 (asymmetry 0.00) at Tb1 and +0.76 (asymmetry 0.00) at Tb2. That isn't given as a value, since the 4f electrons are frozen as a round shell, which leaves out their own gradient.", "At Al2, a coarser mesh of k-points changes the gradient by 6%.", "By Löwdin's projections, Al1's p orbital along the axis of Vzz holds 0.62 electrons, and the two across it 0.74 each on average; Al2's p orbital along the axis of Vzz holds 0.68 electrons, and the two across it 0.73 each on average. These counts move charge from anions to cations, so they compare only between sites with like neighbours, and to about 0.03 electron. In our tests an imbalance of under 0.2 electron followed the gradient poorly.", "The remaining notes are on the crystal's structure and ground state.", "The crystal lies 8 meV per atom above another structure of this formula, one from the Materials Project in space group P6_3/mmc."]}, "run_times": {"this_property": ["Our DFT code, r²SCAN single point with electric field gradients (12 atoms, 972 k-points): 6 s on 16 vCPUs (AMD EPYC).", "Our DFT code, r²SCAN single point with electric field gradients (12 atoms, 448 k-points): 10 s on 4 vCPUs (AMD EPYC).", "Our DFT code, r²SCAN single point (12 atoms, 448 k-points): 15 s on 4 vCPUs (AMD EPYC).", "Together these used 3.3 vCPU-minutes."]}}